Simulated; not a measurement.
{"series": "Responses to fields and strains: Al0.75Sc0.25N with n Zn on cation sites and n O on anion sites, in a cell of 48 formula units, stress-free", "what_changes": "the number n", "about": "These values are gathered from the members' own records, and the series may have further members that aren't given here. A pair of members is compared in the methods that have both. The methods disagree on it if two put it in opposite orders, each by more than any stated margin, and it's otherwise too close to tell if one is within that margin. Signs are counted likewise. A percentage is null where the mean size is within the margin. Agreement between methods doesn't show that they're right.", "quantities": [{"quantity": "the wurtzite phase's static permittivity along c", "methods_and_checks": ["DFT, for one domain at 0 K, from structures that the learned potential PET-MAD proposed. Each functional has its own relaxations. Against measurements, the static permittivity of stress-free cells in r²SCAN+rVV10 had errors of −35 to +15% (9 values) in AlN and its alloys."], "members": [{"member": "n = 0 (Al36Sc12N48)", "r²SCAN+rVV10": 11.97, "r²SCAN": 11.98, "PBEsol": 12.8, "LDA": 12.58, "HSE06": 11.86}, {"member": "n = 1 (Al35Sc12ZnN47O)", "r²SCAN+rVV10": 11.94, "r²SCAN": 11.95, "PBEsol": 12.75, "LDA": 12.53, "HSE06": 11.84}, {"member": "n = 2 (Al34Sc12Zn2N46O2)", "r²SCAN+rVV10": 12.08, "r²SCAN": 12.1, "PBEsol": 12.89, "LDA": 12.67, "HSE06": 11.98}, {"member": "n = 4 (Al32Sc12Zn4N44O4)", "r²SCAN+rVV10": 12.61, "r²SCAN": 12.63, "PBEsol": 13.47, "LDA": 13.24, "HSE06": 12.55}], "agreement": {"margin": 0.05, "all methods": {"on_each_member's_sign": {"agree": 4, "disagree": 0}, "on_each_pair's_order": {"agree": 5, "disagree": 0, "too_close_to_tell": 1}}, "r²SCAN against r²SCAN+rVV10": {"on_each_member's_sign": {"agree": 4, "disagree": 0}, "on_each_pair's_order": {"agree": 5, "disagree": 0, "too_close_to_tell": 1}, "mean_difference": 0.015, "mean_absolute_difference_as_percent_of_the_mean_size": 0.1, "mean_absolute_difference_in_changes_between_members_as_percent_of_their_mean_size": 1.9}, "PBEsol against r²SCAN+rVV10": {"on_each_member's_sign": {"agree": 4, "disagree": 0}, "on_each_pair's_order": {"agree": 5, "disagree": 0, "too_close_to_tell": 1}, "mean_difference": 0.828, "mean_absolute_difference_as_percent_of_the_mean_size": 6.8, "mean_absolute_difference_in_changes_between_members_as_percent_of_their_mean_size": 8.0}, "LDA against r²SCAN+rVV10": {"on_each_member's_sign": {"agree": 4, "disagree": 0}, "on_each_pair's_order": {"agree": 5, "disagree": 0, "too_close_to_tell": 1}, "mean_difference": 0.605, "mean_absolute_difference_as_percent_of_the_mean_size": 5.0, "mean_absolute_difference_in_changes_between_members_as_percent_of_their_mean_size": 6.6}, "HSE06 against r²SCAN+rVV10": {"on_each_member's_sign": {"agree": 4, "disagree": 0}, "on_each_pair's_order": {"agree": 5, "disagree": 0, "too_close_to_tell": 1}, "mean_difference": -0.0925, "mean_absolute_difference_as_percent_of_the_mean_size": 0.8, "mean_absolute_difference_in_changes_between_members_as_percent_of_their_mean_size": 7.1}}}, {"quantity": "the wurtzite phase's e33, in C/m²", "methods_and_checks": ["DFT, for one domain at 0 K, from structures that the learned potential PET-MAD proposed. Each functional has its own relaxations. Against measurements, the constants e of stress-free cells in r²SCAN+rVV10 had errors of −13 to +24% (14 values) in AlN and its alloys."], "members": [{"member": "n = 0 (Al36Sc12N48)", "r²SCAN+rVV10": 2.25, "r²SCAN": 2.17, "PBEsol": 2.36, "LDA": 2.49, "HSE06": 2.27}, {"member": "n = 1 (Al35Sc12ZnN47O)", "r²SCAN+rVV10": 2.24, "r²SCAN": 2.16, "PBEsol": 2.34, "LDA": 2.47, "HSE06": 2.26}, {"member": "n = 2 (Al34Sc12Zn2N46O2)", "r²SCAN+rVV10": 2.25, "r²SCAN": 2.17, "PBEsol": 2.35, "LDA": 2.48, "HSE06": 2.27}, {"member": "n = 4 (Al32Sc12Zn4N44O4)", "r²SCAN+rVV10": 2.34, "r²SCAN": 2.26, "PBEsol": 2.44, "LDA": 2.59, "HSE06": 2.35}], "agreement": {"margin": 0.015, "all methods": {"on_each_member's_sign": {"agree": 4, "disagree": 0}, "on_each_pair's_order": {"agree": 3, "disagree": 0, "too_close_to_tell": 3}}, "r²SCAN against r²SCAN+rVV10": {"on_each_member's_sign": {"agree": 4, "disagree": 0}, "on_each_pair's_order": {"agree": 3, "disagree": 0, "too_close_to_tell": 3}, "mean_difference": -0.08, "mean_absolute_difference_as_percent_of_the_mean_size": 3.5, "mean_absolute_difference_in_changes_between_members_as_percent_of_their_mean_size": 0.0}, "PBEsol against r²SCAN+rVV10": {"on_each_member's_sign": {"agree": 4, "disagree": 0}, "on_each_pair's_order": {"agree": 3, "disagree": 0, "too_close_to_tell": 3}, "mean_difference": 0.102, "mean_absolute_difference_as_percent_of_the_mean_size": 4.5, "mean_absolute_difference_in_changes_between_members_as_percent_of_their_mean_size": 10.0}, "LDA against r²SCAN+rVV10": {"on_each_member's_sign": {"agree": 4, "disagree": 0}, "on_each_pair's_order": {"agree": 3, "disagree": 0, "too_close_to_tell": 3}, "mean_difference": 0.238, "mean_absolute_difference_as_percent_of_the_mean_size": 10.5, "mean_absolute_difference_in_changes_between_members_as_percent_of_their_mean_size": 23.3}, "HSE06 against r²SCAN+rVV10": {"on_each_member's_sign": {"agree": 4, "disagree": 0}, "on_each_pair's_order": {"agree": 3, "disagree": 0, "too_close_to_tell": 3}, "mean_difference": 0.0175, "mean_absolute_difference_as_percent_of_the_mean_size": 0.8, "mean_absolute_difference_in_changes_between_members_as_percent_of_their_mean_size": 10.0}}}, {"quantity": "the wurtzite phase's d33 with its plane clamped, in pm/V", "methods_and_checks": ["DFT, for one domain at 0 K, from structures that the learned potential PET-MAD proposed. Each functional has its own relaxations. Against measurements, the constants d of stress-free cells in r²SCAN+rVV10 had errors of −22 to +28% (9 values) in AlN and its alloys."], "members": [{"member": "n = 0 (Al36Sc12N48)", "r²SCAN+rVV10": 9.06, "r²SCAN": 8.66, "PBEsol": 10.55, "LDA": 10.84, "HSE06": 9.2}, {"member": "n = 1 (Al35Sc12ZnN47O)", "r²SCAN+rVV10": 9.03, "r²SCAN": 8.63, "PBEsol": 10.44, "LDA": 10.75, "HSE06": 9.18}, {"member": "n = 2 (Al34Sc12Zn2N46O2)", "r²SCAN+rVV10": 9.11, "r²SCAN": 8.73, "PBEsol": 10.51, "LDA": 10.82, "HSE06": 9.27}, {"member": "n = 4 (Al32Sc12Zn4N44O4)", "r²SCAN+rVV10": 10.03, "r²SCAN": 9.59, "PBEsol": 11.56, "LDA": 11.9, "HSE06": 10.21}], "agreement": {"margin": 0.05, "all methods": {"on_each_member's_sign": {"agree": 4, "disagree": 0}, "on_each_pair's_order": {"agree": 4, "disagree": 0, "too_close_to_tell": 2}}, "r²SCAN against r²SCAN+rVV10": {"on_each_member's_sign": {"agree": 4, "disagree": 0}, "on_each_pair's_order": {"agree": 4, "disagree": 0, "too_close_to_tell": 2}, "mean_difference": -0.405, "mean_absolute_difference_as_percent_of_the_mean_size": 4.4, "mean_absolute_difference_in_changes_between_members_as_percent_of_their_mean_size": 5.9}, "PBEsol against r²SCAN+rVV10": {"on_each_member's_sign": {"agree": 4, "disagree": 0}, "on_each_pair's_order": {"agree": 4, "disagree": 0, "too_close_to_tell": 2}, "mean_difference": 1.46, "mean_absolute_difference_as_percent_of_the_mean_size": 15.7, "mean_absolute_difference_in_changes_between_members_as_percent_of_their_mean_size": 15.4}, "LDA against r²SCAN+rVV10": {"on_each_member's_sign": {"agree": 4, "disagree": 0}, "on_each_pair's_order": {"agree": 4, "disagree": 0, "too_close_to_tell": 2}, "mean_difference": 1.77, "mean_absolute_difference_as_percent_of_the_mean_size": 19.0, "mean_absolute_difference_in_changes_between_members_as_percent_of_their_mean_size": 17.7}, "HSE06 against r²SCAN+rVV10": {"on_each_member's_sign": {"agree": 4, "disagree": 0}, "on_each_pair's_order": {"agree": 4, "disagree": 0, "too_close_to_tell": 2}, "mean_difference": 0.158, "mean_absolute_difference_as_percent_of_the_mean_size": 1.7, "mean_absolute_difference_in_changes_between_members_as_percent_of_their_mean_size": 4.3}}}, {"quantity": "the wurtzite phase's thickness coupling kt², in %", "methods_and_checks": ["DFT, for one domain at 0 K, from structures that the learned potential PET-MAD proposed. Each functional has its own relaxations. Against measurements, the coupling of stress-free cells in r²SCAN+rVV10 had errors of −4 to +94% (7 values) in AlN and its alloys."], "members": [{"member": "n = 0 (Al36Sc12N48)", "r²SCAN+rVV10": 16.1, "r²SCAN": 15.0, "PBEsol": 18.0, "LDA": 19.5, "HSE06": 16.6}, {"member": "n = 1 (Al35Sc12ZnN47O)", "r²SCAN+rVV10": 16.1, "r²SCAN": 15.0, "PBEsol": 17.8, "LDA": 19.3, "HSE06": 16.5}, {"member": "n = 2 (Al34Sc12Zn2N46O2)", "r²SCAN+rVV10": 16.1, "r²SCAN": 15.0, "PBEsol": 17.8, "LDA": 19.3, "HSE06": 16.5}, {"member": "n = 4 (Al32Sc12Zn4N44O4)", "r²SCAN+rVV10": 17.4, "r²SCAN": 16.2, "PBEsol": 19.2, "LDA": 20.8, "HSE06": 17.8}], "agreement": {"margin": 0.15, "all methods": {"on_each_member's_sign": {"agree": 4, "disagree": 0}, "on_each_pair's_order": {"agree": 3, "disagree": 0, "too_close_to_tell": 3}}, "r²SCAN against r²SCAN+rVV10": {"on_each_member's_sign": {"agree": 4, "disagree": 0}, "on_each_pair's_order": {"agree": 3, "disagree": 0, "too_close_to_tell": 3}, "mean_difference": -1.13, "mean_absolute_difference_as_percent_of_the_mean_size": 6.8, "mean_absolute_difference_in_changes_between_members_as_percent_of_their_mean_size": 7.7}, "PBEsol against r²SCAN+rVV10": {"on_each_member's_sign": {"agree": 4, "disagree": 0}, "on_each_pair's_order": {"agree": 3, "disagree": 0, "too_close_to_tell": 3}, "mean_difference": 1.77, "mean_absolute_difference_as_percent_of_the_mean_size": 10.8, "mean_absolute_difference_in_changes_between_members_as_percent_of_their_mean_size": 17.9}, "LDA against r²SCAN+rVV10": {"on_each_member's_sign": {"agree": 4, "disagree": 0}, "on_each_pair's_order": {"agree": 3, "disagree": 0, "too_close_to_tell": 3}, "mean_difference": 3.3, "mean_absolute_difference_as_percent_of_the_mean_size": 20.1, "mean_absolute_difference_in_changes_between_members_as_percent_of_their_mean_size": 20.5}, "HSE06 against r²SCAN+rVV10": {"on_each_member's_sign": {"agree": 4, "disagree": 0}, "on_each_pair's_order": {"agree": 3, "disagree": 0, "too_close_to_tell": 3}, "mean_difference": 0.425, "mean_absolute_difference_as_percent_of_the_mean_size": 2.6, "mean_absolute_difference_in_changes_between_members_as_percent_of_their_mean_size": 7.7}}}, {"quantity": "the wurtzite phase's C33, in GPa", "methods_and_checks": ["DFT, for one domain at 0 K, from structures that the learned potential PET-MAD proposed. Each functional has its own relaxations. Against measurements, the stiffness of stress-free cells in r²SCAN+rVV10 had errors of −16 to +14% (19 values) in AlN and its alloys."], "members": [{"member": "n = 0 (Al36Sc12N48)", "r²SCAN+rVV10": 248.0, "r²SCAN": 251.0, "PBEsol": 224.0, "LDA": 230.0, "HSE06": 246.0}, {"member": "n = 1 (Al35Sc12ZnN47O)", "r²SCAN+rVV10": 248.0, "r²SCAN": 250.0, "PBEsol": 225.0, "LDA": 230.0, "HSE06": 246.0}, {"member": "n = 2 (Al34Sc12Zn2N46O2)", "r²SCAN+rVV10": 247.0, "r²SCAN": 249.0, "PBEsol": 224.0, "LDA": 230.0, "HSE06": 245.0}, {"member": "n = 4 (Al32Sc12Zn4N44O4)", "r²SCAN+rVV10": 234.0, "r²SCAN": 235.0, "PBEsol": 211.0, "LDA": 217.0, "HSE06": 231.0}], "agreement": {"margin": 1.5, "all methods": {"on_each_member's_sign": {"agree": 4, "disagree": 0}, "on_each_pair's_order": {"agree": 3, "disagree": 0, "too_close_to_tell": 3}}, "r²SCAN against r²SCAN+rVV10": {"on_each_member's_sign": {"agree": 4, "disagree": 0}, "on_each_pair's_order": {"agree": 3, "disagree": 0, "too_close_to_tell": 3}, "mean_difference": 2.0, "mean_absolute_difference_as_percent_of_the_mean_size": 0.8, "mean_absolute_difference_in_changes_between_members_as_percent_of_their_mean_size": 14.0}, "PBEsol against r²SCAN+rVV10": {"on_each_member's_sign": {"agree": 4, "disagree": 0}, "on_each_pair's_order": {"agree": 3, "disagree": 0, "too_close_to_tell": 3}, "mean_difference": -23.2, "mean_absolute_difference_as_percent_of_the_mean_size": 9.5, "mean_absolute_difference_in_changes_between_members_as_percent_of_their_mean_size": 7.0}, "LDA against r²SCAN+rVV10": {"on_each_member's_sign": {"agree": 4, "disagree": 0}, "on_each_pair's_order": {"agree": 3, "disagree": 0, "too_close_to_tell": 3}, "mean_difference": -17.5, "mean_absolute_difference_as_percent_of_the_mean_size": 7.2, "mean_absolute_difference_in_changes_between_members_as_percent_of_their_mean_size": 9.3}, "HSE06 against r²SCAN+rVV10": {"on_each_member's_sign": {"agree": 4, "disagree": 0}, "on_each_pair's_order": {"agree": 3, "disagree": 0, "too_close_to_tell": 3}, "mean_difference": -2.25, "mean_absolute_difference_as_percent_of_the_mean_size": 0.9, "mean_absolute_difference_in_changes_between_members_as_percent_of_their_mean_size": 7.0}}}]}